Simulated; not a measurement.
{"what": "The passage of one Ca atom through graphene with a six-atom hole (one ring) whose 6 rim atoms each carry one F.", "series": ["Metals through graphene with a six-atom hole (one ring) whose 6 rim atoms each carry one F (the metal changes)", "Ca through openings in graphene (the opening changes)"], "method": "Plane-wave PAW DFT in our DFT code, with a smooth cutoff about 570 eV, Gaussian smearing of 0.05 eV, a dipole correction and a search for lower electronic states at each minimum and top. Structures, and every value that names no other method, are from r²SCAN+rVV10 on a shifted 2×2 k-mesh, at its own lattice constant. The values of HSE06+rVV10, rev-vdW-DF2, RPBE are single points at those structures, and not their own minima or saddles. HSE06's rVV10 has our DFT code's own fitted damping. RPBE has no dispersion. Each value under energies includes the change that r²SCAN+rVV10 gave on a shifted 4×4 k-mesh. The periodic cell is neutral, with one guest, and the sheet free-standing, with no substrate, metal film or field. Energies are static, with no zero-point or thermal terms, and with collinear spin and no spin–orbit coupling.", "search": "The learned potential PET-MAD-S 1.6 proposed the structures: it dropped the atom on up to ten spots of each face (or of one, where they're alike) and put it at 16 random places in the sheet, all within 2.3 Å of the defect's middle, and relaxed 7 ways through, of which 1 had its minima relaxed in DFT. The minima and tops given here were then relaxed in r²SCAN+rVV10, with every atom free and the cell fixed, the tops by a climbing elastic band. The atom was also dropped into the widest channel in r²SCAN+rVV10 itself. The path is the lowest over all those hops, which may be joined through copies by symmetry. Hops that looked far lower than the highest weren't climbed. No path was tried on which the atom stays behind in place of one of the sheet's, so a lower route may exist.", "lab_check": "The barriers are unchecked, as we found no measured one for a metal's passage through a known opening. Against related measurements, mostly on supported sheets or bulk crystals, r²SCAN+rVV10 missed two of our marks. Taking a top under the free atom's energy plus 0.3 eV as passable, it gave 4 of 5 reported outcomes (3 of them inferred with DFT's help), but not the only one that was blocked, Au at bilayer silica. For K on graphene it gave a binding 46% (0.46 eV) stronger, and a height just over 7% lower, than those on graphite, against marks of 25% and 7%. It met our marks on 6 bond lengths in graphene's holes (1.2% off on average; 4 are EXAFS fits of N-doped carbon powders) and on adatoms' sites and magnetism (5 of 6 right, but not Co's site).", "known_errors": "The search can miss a lower path or minimum. A second one, with other random starts and twice the effort, moved 5 of 58 random cases' barriers by over 0.1 eV: one down by 0.4 eV (53%), and four up by 8 to 14%. Another learned potential led DFT to a barrier over 0.1 eV lower in 2 of 27 (by 4 to 5%), and to such a deeper minimum in 1 of 28 (by 7% of its binding). Cells about twice as large moved 10 barriers by 0.05 eV on average (1.5% of their mean, but 45% of the smallest), and their binding energies by up to 7%, though the cases that depend most on the k-mesh weren't among them. In 4 cases VASP, on the same structures, differed by up to 0.02 eV in the barrier (at most 8%) and up to 0.13 eV in the binding energy (29% of that one).", "definitions": "A minimum counts if the guest has pulled none of the sheet's atoms from its place and lies within 3.1 Å of the defect's axis, or else only where no other was found. A landing is the lowest such one that an atom dropped from that side relaxed into, which can lie within the sheet, or at which the proposed paths stopped at over 0.5 Å from the middle on that side, if the way from there has the same top. A barrier is the path's top over that landing, so it leaves out the energy to get away again afterwards. The binding energy is the free atom's and the empty sheet's, less that of the deepest minimum that counts, which needn't lie on the path. A height is over the sheet's middle plane, as that lies about the atom. The solid metal is fcc Ca.", "empty_sheet": {"cell": "C66F6", "unstrained_lattice_constant_A": 2.455, "faces_are_alike": true, "widest_straight_channel_radius_to_the_nuclei_A": 1.74, "buckling_A": 0.48, "cell_moment_muB": {"r²SCAN+rVV10": 0.0, "HSE06+rVV10": 0.0, "rev-vdW-DF2": 0.0, "RPBE": 0.0}, "work_function_of_the_upper_face_eV": 4.32, "about": "This is the lowest form that was found from starts near the plain cut. One whose atoms have hopped to other sites could be lower.", "largest_move_as_the_opening_relaxed_A": 0.26}, "free_atom_moment_muB": {"r²SCAN+rVV10": 0.0, "HSE06+rVV10": 0.0, "rev-vdW-DF2": 0.0, "RPBE": 0.0}, "outcome": "A trap lies on the path, out of which the atom has to climb about 2.4 eV in r²SCAN+rVV10, more than the barrier from above. In r²SCAN+rVV10 the opening holds the atom 1.1 eV more tightly than the perfect sheet does, so getting away costs more than passing.", "energies": {"barrier_from_above_eV": {"r²SCAN+rVV10": 0.01, "HSE06+rVV10": 0.01, "rev-vdW-DF2": 0.02, "RPBE": 0.01}, "binding_energy_eV": {"r²SCAN+rVV10": 2.27, "HSE06+rVV10": 1.59, "rev-vdW-DF2": 1.84, "RPBE": 1.0}, "top_over_the_free_atom_eV": {"r²SCAN+rVV10": -2.26, "HSE06+rVV10": -1.58, "rev-vdW-DF2": -1.82, "RPBE": -0.98}, "deepest_minimum_over_the_solid_metal_eV": {"r²SCAN+rVV10": -0.04}, "top_over_the_solid_metal_eV": {"r²SCAN+rVV10": -0.02}, "deepest_minimum_over_an_adatom_on_the_perfect_sheet_eV": {"r²SCAN+rVV10": -1.08, "HSE06+rVV10": -0.69, "rev-vdW-DF2": -0.92, "RPBE": -0.64}, "top_over_an_adatom_on_the_perfect_sheet_eV": {"r²SCAN+rVV10": -1.07, "HSE06+rVV10": -0.68, "rev-vdW-DF2": -0.91, "RPBE": -0.63}}, "agreement": {"barrier_from_above": "The 4 functionals span 0.01 eV, and agree on the sign.", "binding_energy": "The 4 functionals span 1.27 eV (56% of r²SCAN+rVV10's value), and agree on the sign.", "top_over_the_free_atom": "The 4 functionals span 1.28 eV (57% of r²SCAN+rVV10's value), and agree on the sign."}, "landing_from_above": {"height_A": 0.96, "nearest_neighbours_A": {"F": [2.13, 2.13, 2.13, 2.24, 2.25, 2.25]}, "guest_hirshfeld_moment_muB": 0.0, "guest_bader_charge_e": 1.69, "largest_move_of_a_sheet_atom_A": 0.8, "cell_moment_muB": {"r²SCAN+rVV10": 0.0, "HSE06+rVV10": 0.0, "rev-vdW-DF2": 0.0, "RPBE": 0.0}, "about_the_moments": "On the finer k-mesh r²SCAN+rVV10 gives the cell 0.52 μB, so these moments, and the splitting of any levels, come partly from the coarser one.", "work_function_of_the_upper_face_eV": 2.84}, "top_of_the_path": {"height_A": 0.94, "nearest_neighbours_A": {"F": [2.12, 2.14, 2.14, 2.24, 2.24, 2.26]}, "guest_hirshfeld_moment_muB": 0.01, "guest_bader_charge_e": 1.69, "largest_move_of_a_sheet_atom_A": 0.85, "cell_moment_muB": {"r²SCAN+rVV10": 0.99, "HSE06+rVV10": 1.0, "rev-vdW-DF2": 0.0, "RPBE": 0.17}, "about_the_moments": "On the finer k-mesh r²SCAN+rVV10 gives the cell 0.76 μB, so these moments, and the splitting of any levels, come partly from the coarser one.", "work_function_of_the_upper_face_eV": 2.92, "energy_of_bending_the_sheet_alone_eV": 1.51}, "lower_minimum_with_an_atom_of_the_sheet_out_of_its_place": {"under_the_deepest_that_counts_eV": 2.44, "height_A": -0.52, "from_the_axis_A": 0.78, "nearest_neighbours_A": {"F": [1.98, 2.35, 2.36, 2.45, 2.46], "C": [2.45]}, "sheet_bonds_opened": ["C–F from 1.33 to 3.70 Å"]}, "path": {"about": "From above to below, in r²SCAN+rVV10, without the finer mesh. Energies count from the landing from above, and the images' include the smearing's entropy.", "steps": [{"minimum_eV": 0.0, "height_A": 0.96, "nearest_neighbours_A": {"F": [2.13, 2.13, 2.13, 2.24, 2.25, 2.25]}}, {"hop": "climbed", "top_eV": 0.03, "images_height_A": [0.96, 0.94, 0.56, -0.75, -0.96], "images_eV": [0.0, 0.03, -1.94, -2.37, 0.0], "images_cell_moment_muB": [0.0, 1.0, 0.0, 0.0, 0.0], "its_dips_relaxed": [{"minimum_eV": -2.44, "height_A": -0.52, "nearest_neighbours_A": {"F": [1.98, 2.35, 2.36, 2.45, 2.46], "C": [2.45]}}]}, {"minimum_eV": 0.0, "height_A": -0.96, "nearest_neighbours_A": {"F": [2.13, 2.13, 2.13, 2.24, 2.25, 2.25]}}], "crosses_this_far_from_the_axis_A": 0.7, "higher_paths_tops_eV": [0.11]}, "structures": {"about": "Cartesian positions in Å, from r²SCAN+rVV10, of the guest and of 24 of the sheet's atoms about its way.", "cell": [[14.728, 0.0, 0.0], [-7.364, 12.755, 0.0], [0.0, 0.0, 14.0]], "empty": ["C -1.23 3.56 0.01", "C 0.00 2.94 0.24", "C 2.47 -2.84 0.01", "C 2.54 -1.47 0.24", "C 2.54 1.47 -0.24", "C 3.69 0.72 -0.01", "C 1.23 3.56 0.01", "C 2.47 2.84 -0.01", "C 3.69 -0.72 0.01", "C -3.69 0.72 -0.01", "C -2.47 -2.84 0.01", "C -1.23 -3.56 -0.01", "C -3.69 -0.72 0.01", "C -2.54 -1.47 0.24", "C -2.54 1.47 -0.24", "C -2.47 2.84 -0.01", "C 0.00 -2.94 -0.24", "C 1.23 -3.56 -0.01", "F -1.50 -0.87 0.82", "F -1.50 0.87 -0.82", "F 0.00 1.74 0.82", "F 1.50 0.87 -0.82", "F 1.50 -0.87 0.82", "F 0.00 -1.74 -0.82"], "landing_from_above": ["Ca 0.00 0.00 1.44", "C -1.24 3.60 0.13", "C 0.00 3.10 0.47", "C 2.50 -2.87 0.13", "C 2.68 -1.55 0.48", "C 2.55 1.47 0.16", "C 3.71 0.70 0.18", "C 1.24 3.60 0.13", "C 2.46 2.86 0.16", "C 3.74 -0.73 0.15", "C -3.71 0.70 0.17", "C -2.50 -2.87 0.11", "C -1.24 -3.56 0.13", "C -3.74 -0.73 0.14", "C -2.68 -1.55 0.46", "C -2.55 1.47 0.15", "C -2.46 2.86 0.16", "C 0.00 -2.94 0.12", "C 1.24 -3.56 0.14", "F -1.84 -1.08 1.50", "F -1.37 0.79 -0.16", "F 0.00 2.13 1.51", "F 1.37 0.79 -0.16", "F 1.84 -1.07 1.52", "F 0.00 -1.57 -0.17"], "top_of_the_path": ["Ca -0.06 -0.03 1.40", "C -1.24 3.60 0.14", "C 0.00 3.10 0.48", "C 2.50 -2.87 0.13", "C 2.68 -1.55 0.48", "C 2.55 1.47 0.17", "C 3.71 0.70 0.18", "C 1.24 3.60 0.16", "C 2.46 2.86 0.19", "C 3.74 -0.73 0.15", "C -3.71 0.71 0.09", "C -2.49 -2.87 0.06", "C -1.24 -3.56 0.09", "C -3.73 -0.72 0.06", "C -2.64 -1.52 0.35", "C -2.55 1.48 0.09", "C -2.46 2.86 0.14", "C 0.01 -2.94 0.09", "C 1.24 -3.56 0.14", "F -1.89 -1.09 1.54", "F -1.36 0.80 -0.22", "F -0.01 2.10 1.50", "F 1.37 0.79 -0.16", "F 1.82 -1.06 1.49", "F 0.01 -1.58 -0.22"]}, "run_times": ["relaxation with r²SCAN+rVV10 in our DFT code (2 atoms): 4 s on 8 vCPUs (AMD EPYC).", "starting structures, relaxed by the learned potential PET-MAD-S 1.6 (72 atoms): 56 s on 4 vCPUs (AMD EPYC).", "r²SCAN+rVV10 relaxations in our DFT code, with searches for lower electronic states, 16 runs (72 to 73 atoms): 156 to 792 s each on 16 vCPUs (AMD EPYC, AMD EPYC 9755, Intel Xeon).", "a search for resting places and paths, by the learned potential PET-MAD-S 1.6 (73 atoms): 581 s on 8 vCPUs (Intel Xeon).", "r²SCAN+rVV10 climbing elastic band in our DFT code, with a search for lower electronic states at its top, 5 runs (73 atoms): 457 to 5,130 s each on 16 vCPUs (AMD EPYC, AMD EPYC 9755, Intel Xeon).", "single points in our DFT code, with searches for lower electronic states, by r²SCAN+rVV10, rev-vdW-DF2, RPBE, 4 runs (1 to 73 atoms): 54 to 1,179 s each on 16 vCPUs (AMD EPYC, AMD EPYC 9755).", "HSE06+rVV10 single point in our DFT code, started from r²SCAN+rVV10's, with searches for lower electronic states, 3 runs (72 to 73 atoms): 37 to 44 s each on one H100.", "single points in our DFT code, with searches for lower electronic states, by r²SCAN+rVV10 (72 atoms): 320 s on 16 vCPUs (AMD EPYC 9755).", "HSE06+rVV10 single point in our DFT code, started from r²SCAN+rVV10's, with searches for lower electronic states (1 atoms): 15 s on one H200.", "r²SCAN+rVV10 relaxation of the solid metal in our DFT code (1 atoms): 28 s on 8 vCPUs (AMD EPYC)."]}